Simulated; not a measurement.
{"formula": "Sr6Si2ON", "space_group": "Fm-3m", "property": "plasma frequency and Fermi velocity", "method": {"name": "r²SCAN+rVV10", "program": "The DFT code and BoltzTraP2 26.3.1", "known_error": "In our tests on 28 metals, its plasma frequencies missed the measured ones by 13% in the median and were mostly too high, most of all in the magnets Fe and FeSn, at 1.7 and 2.6 times the measured."}, "notes": ["BoltzTraP2 interpolated the bands from 195 irreducible k-points. The sums over the Fermi surface are at 300 K, without spin–orbit coupling. The plasma frequency is Drude's, unscreened. All electrons are taken to have one mean free path λ, which isn't calculated. Correlations that make electrons heavier are left out."], "structure": {"cell": {"a": 10.127}, "sites": [["Sr", "24e", 0.2514, 0, 0], ["Si", "8c", 0.25, 0.25, 0.25], ["O", "4a", 0, 0, 0], ["N", "4b", 0.5, 0.5, 0.5]], "relaxed_in": "r²SCAN+rVV10", "starting_structure": "a calculated one from the Alexandria database"}, "values": {"plasma_frequency_eV": 2.31, "rms_fermi_velocity_1e5_m_per_s": 3.09, "resistivity_times_mean_free_path_1e-16_ohm_m2": 33.0}, "ground_state": {"method": "r²SCAN+rVV10", "program": "dft", "energy_above_hull_meV_per_atom": 64, "magnetic_order": "none"}, "notes_on_the_results": {"notes": ["On their own k-mesh, these sums have 0.55 states per eV and atom at the Fermi level."]}, "run_times": {"this_property": ["r²SCAN+rVV10 single point with band energies, 2 runs (10 atoms, 6×6×6 k-mesh): 10 s (bands at 20 k-points) and 13 s (bands at 35 k-points) on 4 vCPUs (AMD EPYC).", "r²SCAN+rVV10 single point with band energies, 5 runs (10 atoms, 6×6×6 k-mesh): from 8 s (bands at 84 k-points) to 13 s (bands at 320 k-points) on 16 vCPUs (AMD EPYC), summing to 54 s.", "BoltzTraP2, band interpolation and Boltzmann transport, 4 runs (10 atoms, 6 bands): from 3 s (20 irreducible k-points) to 4 s (195 irreducible k-points) on 4 vCPUs (AMD EPYC), summing to 15 s.", "Together these used 17 vCPU-minutes."]}}